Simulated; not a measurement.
{"formula": "Sr2CaBN3", "space_group": "P4/mmm", "property": "surface energy and band edges", "of": {"face": "(1 0 0)", "termination": "half a plane of Sr2N, with CaBN2 at 1.86 Å beneath it as cut"}, "method": {"name": "r²SCAN on a slab, with HSE06 for the band edges that are marked so", "program": "dft", "known_error": "In our tests on ten faces, ionisation energies were on average 0.4 eV off in HSE06 and 0.8 in r²SCAN, and up to 1.1 and 1.7 too low (MgO), and seven faces' affinities 0.3 and 0.4 eV off on average, and up to 0.9 and 1.2; the surface energy is untested."}, "notes": ["The band edges are the crystal's own, and leave out the face's states in the gap.", "The cut leaves half of one plane on each side, and a face that ends in a whole plane can have very different values.", "The cut breaks 12.8 Sr–N (2.67 Å) and 6.4 Ca–N (2.63 Å) bonds per nm², for the two new faces together.", "The slab is bare and stoichiometric. A learned potential (PET-OMat) chose its cut and starting positions, from which r²SCAN relaxed it, with its middle held. A reconstruction may have been missed.", "The remaining notes are on the crystal's structure and ground state.", "The gap in r²SCAN is typically 20 to 30% too narrow, by our tests."], "caution": "Some of these results are doubtful; see the notes after them.", "values": {"surface_energy_J_per_m2": 0.77, "ionisation_energy_eV": 1.38, "electron_affinity_eV": 0.14, "ionisation_energy_hse06_eV": 1.6, "electron_affinity_hse06_eV": -0.1, "gap_at_face_eV": 0.29, "empty_surface_states_below_conduction_bottom_eV": 0.95, "tensile_surface_stress_averaged_over_directions_N_per_m": 0.4, "outer_atoms_move_out_from_slab_middle_A": {"Sr": -0.12, "N": -0.53}}, "structure": {"cell": {"a": 3.716, "c": 8.379}, "sites": [["Sr", "2g", 0, 0, 0.2849], ["Ca", "1c", 0.5, 0.5, 0], ["B", "1d", 0.5, 0.5, 0.5], ["N", "1a", 0, 0, 0], ["N", "2h", 0.5, 0.5, 0.3392]], "relaxed_in": "r²SCAN", "starting_structure": "a calculated one, made by putting other elements into a structure from the Materials Project or the Crystallography Open Database and relaxing it with the learned potential PET-OMat", "slab": {"atoms": 84, "thickness_A": 22.3, "surface_cell": {"a": 7.43, "b": 9.17, "gamma": 66.1}}}, "ground_state": {"method": "r²SCAN", "program": "dft", "energy_above_hull_meV_per_atom": 18, "magnetic_order": "none"}, "notes_on_the_results": {"notes": ["Those differ slightly, which adds to the error of any difference between the runs, and can by itself fail a check.", "The ionisation energy lies outside the usual range, so it may be wrong.", "The lowest of the face's empty states lies only 1.09 eV under the vacuum level, and so may reach well outside the face."]}, "run_times": {"this_property": ["The learned potential PET-OMat, first guess at the structure, which DFT may not use (7 atoms): 8 s on 4 vCPUs (AMD EPYC).", "The learned potential PET-OMat, screening and relaxations of candidate slabs, 3 runs (at most 128 atoms): from 96 s (1 face) to 15 min (13 faces) on 16 vCPUs (AMD EPYC), summing to 20 min.", "r²SCAN relaxation in a fixed cell, 7 runs (cell with vacuum): from 14 s (28 atoms, 8 k-points, 5 steps) to 3.2 min (84 atoms, 20 k-points, 12 steps) on 16 vCPUs (AMD EPYC), summing to 6.1 min.", "r²SCAN single point, 5 runs: from 6 s (7 atoms, 120 k-points) to 30 s (42 atoms, 12 k-points, cell with vacuum) on 4 vCPUs (AMD EPYC), summing to 81 s.", "r²SCAN single point, 4 runs: from 12 s (56 atoms, 9 k-points, cell with vacuum) to 42 s (84 atoms, 16 k-points, cell with vacuum) on 16 vCPUs (AMD EPYC), summing to 1.8 min.", "r²SCAN single point with band energies, 2 runs (cell with vacuum): 24 s (42 atoms, 12 k-points, bands at 22 k-points) and 67 s (84 atoms, 16 k-points, bands at 15 k-points) on 16 vCPUs (AMD EPYC).", "r²SCAN single point with band energies, 2 runs (7 atoms, bands at 1 k-point): 5 s (64 k-points) and 7 s (128 k-points) on 4 vCPUs.", "HSE06 single point with band energies (7 atoms, 128 k-points, bands at 1 k-point): 12 s on 16 vCPUs (AMD EPYC).", "HSE06 single point, 2 runs (cell with vacuum): 23 s (28 atoms, 6 k-points) and 93 s (56 atoms, 9 k-points) on 16 vCPUs (AMD EPYC).", "r²SCAN single point, 3 runs (cell with vacuum): from 61 s (56 atoms, 12 k-points) to 3.3 min (84 atoms, 45 k-points) on 16 vCPUs (AMD EPYC), summing to 5.9 min.", "HSE06 single point, unfinished (56 atoms, 12 k-points, cell with vacuum): 5.0 h on 16 vCPUs (AMD EPYC).", "Together these used 90 vCPU-hours.", "These runs were for 3 cuts of its faces together."]}}